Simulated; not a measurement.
{"step": "CHC* → CH* + C*", "covered_by": "N*, 4 in the cell, or 3.9 a nm²", "face": "Ru(0001)", "about": "Part of a network of reactions for the thermal atomic layer deposition of Ru on itself. The slab was cut from the crystal at rev-vdW-DF2's lattice (a = 2.711, c = 4.276 Å), and is 6.4 Å thick, with its lowest 50% of atoms held. In rev-vdW-DF2's tests of this slab with Cl, CO and an adatom, a finer k-mesh than the energies' moved an energy of adsorption by up to 0.01 eV (0.5%), a wider cell (where the site was the same) by 0.01 eV (0.6%), and more held layers by 0.07 eV (3.3%), where the percentages are of those energies' mean size.", "method": "Plane-wave PAW DFT in our DFT code. rev-vdW-DF2 made the structures and vibrations, from starts that learned potentials proposed, and r²SCAN+rVV10, optB88-vdW and RPBE are single points on those structures. optB88-vdW is close kin to rev-vdW-DF2, so their agreement shows little. RPBE has no dispersion, so it binds large fragments too weakly, to the slab and to each other. A star marks what is adsorbed. Energies are electronic, with no zero-point energy unless they say so. PET-MAD ran with D3 dispersion. The slab is Ru64, with its lowest 32 atoms held, in a cell of 1.02 nm² by 22.5 Å, with a dipole correction. Its k-mesh is 2×2 shifted for structures and 3×3 shifted for energies, which are extrapolated from a Gaussian smearing of 0.2 eV. Each energy had a search for lower electronic states. rev-vdW-DF2's also tested for a magnet, and the other methods have spin only where it found one. In a bond or a structure the slab's atoms are marked (s) and the layer's (l), and z is from the slab's highest atom under the layer alone. Atoms count as bonded within 1.22 times the sum of their covalent radii plus 0.1 Å, and hollows of different stacking aren't told apart. Wavenumbers are with the slab held still, so by the reduced mass the stretch of a bond to one of its atoms is too low, by up to about half where that atom is much the lighter. The layer is held still too, so the stretch of a heavy atom's bond to one of its light atoms can be several times too low. The layer's copies are spectators, and whatever the equation names is added to them. Every structure has that same count, which stay whole on the slab but are arranged anew, and its energy is taken against the layer alone, as its own search arranged it, which needn't be the lowest way. What is added can squeeze the spectators into the rest of a small cell, which can cost more than on a wide face at this coverage. Only a metal atom that is added, bare or in a complex, may bond to spectators, and not if one of its ligands is their like. Any other bond to one counts as another species, and so as another step. Whether such a layer would form, or last at a process's temperature, isn't tested here. Each reactant and product is at its lowest found, in a cell of its own with the whole layer.", "the_layer_alone_in_rev-vdW-DF2": {"copies_by_their_bonds": {"N to 3 Ru": 4}}, "search": "The learned potential PET-MAD began 18 scans and 40 guesses with the bonds half made, tried tops in 112 further arrangements of the spectators, and refined the lowest. DFT tried 3 of its lowest paths, and a lower one may exist. Moves between sites, of the spectators too, are taken to be faster than the step.", "known_errors": ["Against 15 barriers of small molecules on Ru, Rh, Ir and NiAl, derived from measurements (three are those of functionals that match molecular beams, one of them RPBE), the mean absolute error was 0.41 eV (46% of the mean size) in rev-vdW-DF2, 0.50 (55%) in r²SCAN+rVV10, 0.35 (39%) in optB88-vdW and 0.16 (18%) in RPBE. On average rev-vdW-DF2 put the 7 from the gas 0.56 eV (77%) too low, the 5 splittings on the surface 0.29 eV (31%) too low and the 3 recombinations 0.28 eV (22%) too high. In rev-vdW-DF2, 29 differences between them of over 0.2 eV (0.87 on average) were 58% off, and 86% had the right sign. So rev-vdW-DF2 missed our pass mark (0.2 eV and 25%, with differences under 50% off and 85% right in sign). RPBE met it. Trends between faces are barely tested. No measured case had a halogen, a precursor or a large ligand, or was on Mo or a silicide.", "That check is of clean faces. Among spectators only two values were checked, water's binding among O on Ru and CO's barrier to burning among O on Rh (with 0.44 of a layer, against the measured 0.5), and the mean absolute error was 0.18 eV (20% of the mean size) in rev-vdW-DF2, 0.33 (37%) in r²SCAN+rVV10, 0.18 (21%) in optB88-vdW and 0.27 (30%) in RPBE. These are too few for a pass.", "A lower arrangement may exist. A fragment that is no step's reactant has seldom had such a start.", "Of 161 random states and tops on covered faces, a search twice as long from another seed found one lower by over 0.1 eV for 29 (18%), by 1.12 eV at most, and only a higher one for 25. It found one for 1 of the 2 that had none.", "In 14 random cases with no spin in the narrower cells, VASP's r²SCAN+rVV10 gave the saddles' heights over their two ends within 0.008 eV of this program's on average (1.0% of their mean size), and 0.04 eV at worst."], "outcome": "The top is a saddle that was converged on DFT's forces, with a negative curvature along its mode. DFT relaxations from its two sides gave the structures before and after it. Those could stop at 0.05 eV/Å, so either may be a shelf and no true minimum.", "top_above_the_reactants_eV": {"covered": {"rev-vdW-DF2": 1.2, "r²SCAN+rVV10": 1.25, "optB88-vdW": 1.21, "RPBE": 1.22, "range": "0.05 eV, 4% of their mean size (0.05 eV without RPBE)"}, "clean": {"rev-vdW-DF2": 1.04, "r²SCAN+rVV10": 1.07, "optB88-vdW": 1.03, "RPBE": 1.05}}, "top_above_the_products_eV": {"covered": {"rev-vdW-DF2": 0.87, "r²SCAN+rVV10": 0.92, "optB88-vdW": 0.88, "RPBE": 0.9, "range": "0.05 eV, 6% of their mean size (0.05 eV without RPBE)"}, "clean": {"rev-vdW-DF2": 1.35, "r²SCAN+rVV10": 1.48, "optB88-vdW": 1.36, "RPBE": 1.31}}, "reaction_energy_eV": {"covered": {"rev-vdW-DF2": 0.33, "r²SCAN+rVV10": 0.33, "optB88-vdW": 0.33, "RPBE": 0.32, "range": "0.01 eV, 3% of their mean size (0.00 eV without RPBE)", "signs": "agree"}, "clean": {"rev-vdW-DF2": -0.3, "r²SCAN+rVV10": -0.41, "optB88-vdW": -0.32, "RPBE": -0.26}}, "rise_of_the_top_from_the_clean_face_eV": {"rev-vdW-DF2": 0.94, "r²SCAN+rVV10": 1.05, "optB88-vdW": 0.96, "RPBE": 0.97, "range": "0.11 eV, 11% of their mean size (0.11 eV without RPBE)", "signs": "agree"}, "rates": {"about": "By transition-state theory, at kT/h over the highest in free energy of the top and the two sides, with no tunnelling, diffusion or count of equivalent paths. Where two fragments meet, a constant is per site, and is to be multiplied by both coverages. The adsorbate's atoms vibrate harmonically on a rigid slab, with imaginary modes and those under 50 cm⁻¹ raised to that, which understates the entropy of what is loosely bound. They leave out the layer's own vibrations and the entropy of its arrangements.", "°C": [200, 300, 400], "forward": {"rev-vdW-DF2_zero_point_change_to_the_top_eV": -0.05, "rev-vdW-DF2_prefactor_over_the_top_at_300_°C_per_s": "5.3e+12", "log10_rate_constant_per_s": {"rev-vdW-DF2": [0.4, 2.6, 4.1], "r²SCAN+rVV10": [-0.1, 2.2, 3.8], "optB88-vdW": [0.4, 2.6, 4.1], "RPBE": [0.2, 2.4, 4.0], "range": [0.5, 0.4, 0.3], "range_without_RPBE": [0.5, 0.4, 0.3]}}, "backward": {"rev-vdW-DF2_zero_point_change_to_the_top_eV": -0.02, "rev-vdW-DF2_prefactor_over_the_top_at_300_°C_per_s": "7.0e+12", "log10_rate_constant_per_s": {"rev-vdW-DF2": [3.7, 5.3, 6.5], "r²SCAN+rVV10": [3.2, 4.9, 6.1], "optB88-vdW": [3.6, 5.3, 6.4], "RPBE": [3.4, 5.1, 6.2], "range": [0.5, 0.4, 0.4], "range_without_RPBE": [0.5, 0.4, 0.4]}}}, "in_rev-vdW-DF2": {"apart": {"CHC*": "C to 3 Ru (×2)", "CH*": "C to 3 Ru", "C*": "C to 3 Ru"}, "along_the_path": {"before": {"eV_against_the_top_on_the_structures_mesh": -1.15, "parting_C1–C2_Å": 1.38, "bonded": "C to 3 Ru (×2)"}, "top": {"eV_against_the_top_on_the_structures_mesh": 0.0, "parting_C1–C2_Å": 2.11, "bonded": "C to 3 Ru; C to 2 Ru"}, "after": {"eV_against_the_top_on_the_structures_mesh": -0.79, "parting_C1–C2_Å": 2.88, "bonded": "C to 3 Ru (×2)"}}, "at_the_top": {"bonds_to_the_slab_Å": {"C1–Ru(s)": [1.92, 1.92, 1.99], "C2–Ru(s)": [1.94, 2.02]}, "own_bonds_Å": {"C2–H3": 1.1}, "bader_charge_e": -0.85, "bader_charges_e": {"C1": -0.55, "C2": -0.42, "H3": 0.12}, "work_function_eV": {"the_layer_alone": 5.59, "with_it": 5.51}, "wavenumbers_cm-1": "274i 377 415 488 570 610 674 833 3047", "to_the_nearest_spectators_Å": ["C2–N(l) 3.55", "C2–N(l) 4.47", "C1–N(l) 4.52"], "structure_Å": "C1 0.00 0.00 1.10; C2 0.54 -2.02 1.42; H3 0.49 -1.98 2.52; Ru(s) -1.31 -0.89 0.01; Ru(s) 1.43 -0.87 0.02; Ru(s) 0.07 1.57 0.00; Ru(s) 0.06 -3.27 0.02; N(l) 4.05 -2.43 1.07; N(l) -3.89 -2.43 1.07; N(l) -3.89 2.31 1.06"}}, "run_times": ["a search for a fragment's layers with the learned potential PET-MAD (84 atoms): 798 s on 16 vCPUs (AMD EPYC).", "anneals by molecular dynamics, and relaxations with a learned potential, and not DFT (68 atoms): 113 s on one shared H100.", "relaxations with a learned potential, and not DFT (68 atoms): 1 s on one shared H100.", "rev-vdW-DF2 relaxation of a slab in our DFT code, 5 runs (68 atoms): 31 to 75 s each on 16 vCPUs (AMD EPYC, Intel Xeon).", "rev-vdW-DF2 single point on a slab in our DFT code, with a search for lower electronic states, 3 runs (68 to 71 atoms): 22 to 246 s each on 16 vCPUs (AMD EPYC).", "a search for a fragment's poses with the learned potential PET-MAD (67 atoms): 72 s on 16 vCPUs (AMD EPYC).", "a search for a step's saddles with the learned potential PET-MAD, 2 runs (67 to 71 atoms): 222 to 964 s each on 16 vCPUs (AMD EPYC, Intel Xeon).", "a search for a fragment's poses among spectators with the learned potential PET-MAD (71 atoms): 193 s on 16 vCPUs (Intel Xeon).", "rev-vdW-DF2 search for a saddle and its ends in our DFT code, with the learned potential PET-MAD choosing the steps (71 atoms): 666 s on 16 vCPUs (Intel Xeon).", "r²SCAN+rVV10 single point on a slab in our DFT code, with a search for lower electronic states, 2 runs (68 to 71 atoms): 116 to 138 s each on 16 vCPUs (AMD EPYC).", "optB88-vdW single point on a slab in our DFT code, with a search for lower electronic states, 2 runs (68 to 71 atoms): 35 to 155 s each on 16 vCPUs (AMD EPYC, Intel Xeon).", "RPBE single point on a slab in our DFT code, with a search for lower electronic states, 2 runs (68 to 71 atoms): 26 to 45 s each on 16 vCPUs (AMD EPYC, Intel Xeon).", "rev-vdW-DF2 force constants of an adsorbate by finite differences in our DFT code (71 atoms): 250 s on 16 vCPUs (AMD EPYC)."]}